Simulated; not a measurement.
{"material": "amorphous SiO₂/largely crystalline HfO₂ with an oxide layer of 75% V and 25% Ti", "family": "dipole layers between amorphous silica and largely crystalline hafnia", "design": {"dopant": "V", "codopant": "Ti", "share": 25}, "added_cations_1e14_per_cm2": {"Ti": 1.81, "V": 5.44}, "method": "Learned potentials made this structure. NEP89 quenched the two films, and PET-MAD relaxed them, and then, with every mass set to 25 u, melted the middle of the stack at 5000 K, held it at 3200 K for 4.5 ps, cooled it to 1400 K in 9 ps and then to 100 K, and relaxed it. r²SCAN at 500 eV (PAW, Γ point, dipole correction) then relaxed it for up to 12 steps, towards 0.12 eV/Å. Atoms tagged 0 stayed where the potentials put them, and those tagged 2 moved as one body. The undoped stacks' and crystalline oxides' values were calculated beforehand in the DFT code, with the same PAW files. A threshold shift is the vacuum step of a blank, which is the same stack with a layer of HfO₂, less this stack's.", "check_against_measurements": "This method missed its check: for six elements, differences between mean shifts were 0.32 V off, where 0.25 was allowed and predicting no change gives 0.44. That supports a large change's direction, and not its size. The other quantities are unchecked. Measured with Ti alone, in other stacks: about +0.25 V for 1 nm of its oxide (Maeng et al., Applied Physics Letters 96, 082905, 2010). No measured shift was compared for V.", "limits": "There is no silicon channel, gate metal or fixed charge, and the layer was put at the interface by hand. The potentials have no explicit long-range electrostatics. PET-MAD's energies favour large dipoles more than r²SCAN's do, so it probably exaggerates differences between layers. The slab's free faces can set its gap. The melt's height is fixed by an assumed volume for each oxide, which the added thickness mostly repeats.", "note": "This is one small glass. Its step scatters from glass to glass by 0.6 to 1.2 V, depending on the layer, so only the mean of many is a prediction. A state's shares are as the DFT code divides it among the atoms, and another division would give other shares.", "zero_of_the_shifts": "The blank only adds HfO₂ to HfO₂, which should shift nothing, yet its vacuum step lies 0.26 ± 0.05 V from that of the stack with no layer, for an unknown cause. So the zero of these shifts is unsure by about that much, and those from the blank were mostly more negative than the measured ones. This layer's mean shift is negative from the blank and positive from the stack with no layer, so the calculation doesn't show which way it moves a threshold.", "threshold_shift_of_all_cells_V": {"mean": -0.222, "standard_error": 0.061, "cells": 125, "mean_from_the_stack_with_no_layer": 0.061}, "r2SCAN": {"vacuum_step_hafnia_less_silica_eV": -1.473, "slab_gap_eV": 2.482, "highest_filled_state_shares": {"O": 0.95, "Si": 0.0, "Hf": 0.05, "V": 0.01, "Ti": 0.0}, "lowest_empty_state_shares": {"O": 0.23, "Si": 0.01, "Hf": 0.01, "V": 0.71, "Ti": 0.04}, "threshold_shift_V": -0.317, "largest_force_left_eV_per_angstrom": 0.114, "dopants": {"Ti": {"effective_coordination_number": 4.66, "oxygen_bond_angstrom": 1.876, "share_of_its_oxygens_on_Si": 0.5, "share_of_its_oxygens_on_Hf": 0.4}, "V": {"effective_coordination_number": 4.03, "oxygen_bond_angstrom": 1.725, "share_of_its_oxygens_on_Si": 0.22, "share_of_its_oxygens_on_Hf": 0.52}}, "Si_O_Si_bridges": 43, "oxygens_on_one_Si": 10, "O_O_bonds": 0}, "structure_from_the_learned_potentials": {"cell_angstrom": [10.5, 10.5, 30.0], "elements": "O O Si O Si O Si O O O O Si O Si O O Si O O O O O O Si O O O O Si O O O Si Si Si O O Si O O Si O Si O O Si Si O O Si O Si Si O Si Si O O O O O O O O O O O Si O O Si Si Hf O O Hf O Hf Hf O O O O O O Hf O Hf O O O O O Hf Hf O Hf Hf O O Hf Hf O O Hf Hf Hf O O Hf O Hf O O O O O O Hf Hf O O O Hf O Hf O O O O O O O O O O O O Hf O O O Hf Hf O V V O O O O V O O O Ti O O O O O O V Ti O O O O V V O", "tags": "111000110001001010101111110011110111101001001100010100001011100110110101222222112212222211212222122111211211212111222212121211211121111121121121111111111111111111111111111", "positions_angstrom": [[5.904, 2.366, 9.937], [3.865, 6.821, 9.132], [1.186, 5.579, 10.439], [10.055, 2.446, 9.082], [4.059, 4.326, 6.132], [10.076, 6.903, 7.923], [3.866, 6.817, 12.983], [8.19, 0.964, 13.186], [9.13, 8.247, 6.045], [6.52, 6.773, 7.886], [8.006, 0.011, 5.977], [4.122, 8.058, 10.134], [5.602, 4.932, 6.066], [1.937, 6.441, 5.824], [1.299, 7.111, 9.848], [5.473, 0.71, 6.714], [3.758, 3.762, 13.111], [7.048, 4.171, 8.118], [7.777, 9.199, 11.905], [9.766, 10.467, 7.83], [9.184, 0.464, 10.328], [5.73, 8.164, 10.137], [3.516, 9.428, 9.508], [2.889, 0.444, 9.463], [5.238, 4.782, 9.796], [7.749, 7.817, 14.277], [3.003, 5.303, 5.286], [2.064, 6.485, 7.449], [9.734, 0.853, 13.706], [0.948, 4.627, 14.814], [2.537, 4.772, 10.001], [4.027, 5.276, 12.568], [3.913, 1.186, 6.558], [8.754, 8.161, 11.159], [6.545, 3.802, 9.598], [5.938, 0.542, 11.745], [2.706, 6.958, 14.107], [9.46, 9.825, 6.34], [7.978, 3.848, 10.398], [7.665, 1.368, 8.171], [1.809, 9.397, 6.081], [8.209, 7.802, 9.683], [6.841, 5.403, 7.063], [6.835, 9.361, 8.09], [5.086, 2.874, 17.018], [9.58, 3.585, 10.166], [6.793, 7.977, 8.945], [0.389, 10.054, 5.556], [3.007, 0.001, 5.848], [5.068, 1.767, 11.184], [3.948, 2.685, 5.839], [3.809, 5.196, 9.09], [1.074, 7.456, 8.284], [0.328, 6.162, 5.519], [9.141, 1.09, 8.846], [9.542, 6.713, 6.397], [4.862, 2.833, 12.388], [3.537, 4.511, 7.612], [3.64, 1.292, 10.615], [4.72, 8.92, 20.92], [10.364, 4.931, 9.758], [3.166, 1.264, 8.004], [1.465, 8.93, 7.644], [10.223, 3.025, 11.545], [3.654, 7.747, 11.671], [2.218, 7.992, 5.319], [0.23, 0.42, 12.497], [7.068, 10.401, 12.684], [8.254, 5.712, 6.283], [1.347, 0.271, 10.014], [6.946, 0.243, 7.22], [0.082, 10.39, 10.976], [9.874, 8.906, 24.277], [2.87, 2.409, 22.708], [8.119, 4.813, 24.704], [8.123, 0.999, 23.189], [9.868, 2.411, 22.705], [4.621, 0.999, 23.192], [1.134, 5.198, 18.362], [8.052, 1.305, 21.067], [2.871, 7.657, 22.692], [1.122, 10.051, 24.709], [8.475, 10.34, 17.366], [8.125, 10.055, 24.71], [9.872, 5.129, 22.889], [6.373, 8.908, 24.281], [6.371, 10.384, 22.9], [1.124, 6.244, 23.172], [4.492, 8.087, 18.432], [8.058, 6.51, 21.107], [4.619, 10.054, 24.714], [8.256, 3.85, 20.575], [9.877, 7.657, 22.689], [2.873, 3.662, 24.29], [6.372, 3.665, 24.285], [8.12, 2.369, 24.661], [2.98, 2.68, 20.548], [9.87, 3.663, 24.287], [9.874, 10.383, 22.893], [1.074, 6.89, 21.093], [4.319, 10.29, 19.613], [8.421, 6.27, 17.451], [4.623, 2.367, 24.665], [6.209, 9.946, 18.785], [6.367, 7.65, 20.622], [1.122, 0.998, 23.187], [9.916, 2.76, 20.622], [1.133, 1.317, 21.05], [1.122, 7.608, 24.648], [8.216, 0.052, 19.45], [1.122, 4.807, 24.705], [9.693, 7.625, 20.566], [1.139, 3.775, 19.99], [10.077, 9.438, 19.694], [6.372, 5.13, 22.884], [8.125, 7.615, 24.643], [6.367, 2.41, 22.705], [2.874, 5.127, 22.891], [3.008, 7.459, 20.5], [8.123, 6.248, 23.17], [5.176, 7.301, 13.837], [4.624, 4.811, 24.706], [2.457, 9.322, 19.713], [2.872, 8.906, 24.28], [2.619, 6.189, 19.08], [9.396, 3.826, 15.474], [1.118, 2.364, 24.662], [4.714, 6.42, 21.06], [6.901, 2.004, 18.858], [5.448, 9.32, 16.225], [6.374, 7.66, 22.691], [1.421, 6.512, 16.614], [9.929, 6.433, 18.933], [2.334, 3.88, 17.298], [2.905, 1.324, 19.048], [9.89, 4.551, 17.265], [4.626, 7.614, 24.643], [4.68, 3.643, 20.342], [6.535, 2.914, 20.686], [2.872, 10.382, 22.896], [7.821, 2.713, 16.178], [4.614, 1.184, 21.024], [4.622, 6.246, 23.17], [1.06, 0.235, 19.182], [7.057, 4.623, 17.942], [5.892, 8.468, 17.646], [3.444, 3.059, 16.259], [3.886, 3.876, 14.738], [8.764, 6.797, 12.015], [2.887, 1.618, 15.939], [7.892, 9.04, 20.724], [9.732, 9.615, 16.524], [0.693, 10.117, 17.26], [7.152, 7.415, 18.699], [2.289, 3.184, 12.804], [0.583, 3.82, 12.889], [8.361, 5.592, 15.513], [9.84, 1.483, 19.107], [6.581, 7.264, 16.393], [10.248, 8.803, 11.066], [10.23, 2.282, 14.31], [9.756, 10.19, 14.857], [6.236, 8.257, 14.814], [8.936, 6.379, 13.771], [0.002, 7.134, 14.327], [1.011, 5.438, 12.041], [9.286, 4.58, 13.523], [9.391, 7.963, 16.721], [6.735, 3.062, 17.448], [1.349, 6.292, 14.986], [6.253, 9.822, 13.97]]}, "structure_after_r2SCAN": {"cell_angstrom": [10.5, 10.5, 30.0], "elements": "O O Si O Si O Si O O O O Si O Si O O Si O O O O O O Si O O O O Si O O O Si Si Si O O Si O O Si O Si O O Si Si O O Si O Si Si O Si Si O O O O O O O O O O O Si O O Si Si Hf O O Hf O Hf Hf O O O O O O Hf O Hf O O O O O Hf Hf O Hf Hf O O Hf Hf O O Hf Hf Hf O O Hf O Hf O O O O O O Hf Hf O O O Hf O Hf O O O O O O O O O O O O Hf O O O Hf Hf O V V O O O O V O O O Ti O O O O O O V Ti O O O O V V O", "tags": "111000110001001010101111110011110111101001001100010100001011100110110101222222112212222211212222122111211211212111222212121211211121111121121121111111111111111111111111111", "positions_angstrom": [[5.958, 2.394, 9.977], [3.867, 6.834, 9.132], [1.212, 5.598, 10.429], [10.055, 2.446, 9.082], [4.059, 4.326, 6.132], [10.076, 6.903, 7.923], [3.978, 6.866, 13.001], [8.29, 1.011, 13.174], [9.13, 8.247, 6.045], [6.52, 6.773, 7.886], [8.006, 0.011, 5.977], [4.133, 8.067, 10.137], [5.602, 4.932, 6.066], [1.937, 6.441, 5.824], [1.308, 7.13, 9.85], [5.473, 0.71, 6.714], [3.843, 3.82, 13.143], [7.048, 4.171, 8.118], [7.814, 9.218, 11.928], [9.766, 10.467, 7.83], [9.21, 0.486, 10.338], [5.74, 8.158, 10.143], [3.531, 9.439, 9.515], [2.924, 0.463, 9.475], [5.252, 4.797, 9.787], [7.867, 7.892, 14.305], [3.003, 5.303, 5.286], [2.064, 6.485, 7.449], [9.825, 0.925, 13.717], [1.067, 4.697, 14.852], [2.558, 4.785, 10.0], [4.144, 5.323, 12.58], [3.913, 1.186, 6.558], [8.791, 8.191, 11.162], [6.571, 3.832, 9.61], [6.002, 0.573, 11.78], [2.824, 6.998, 14.134], [9.46, 9.825, 6.34], [8.013, 3.895, 10.395], [7.665, 1.368, 8.171], [1.809, 9.397, 6.081], [8.211, 7.82, 9.7], [6.841, 5.403, 7.063], [6.835, 9.361, 8.09], [5.207, 2.959, 17.056], [9.611, 3.596, 10.166], [6.793, 7.977, 8.945], [0.389, 10.054, 5.556], [3.007, 0.001, 5.848], [5.121, 1.786, 11.215], [3.948, 2.685, 5.839], [3.823, 5.209, 9.084], [1.074, 7.456, 8.284], [0.328, 6.162, 5.519], [9.141, 1.09, 8.846], [9.542, 6.713, 6.397], [4.914, 2.848, 12.421], [3.537, 4.511, 7.612], [3.709, 1.296, 10.618], [4.867, 9.054, 20.977], [10.402, 4.934, 9.746], [3.166, 1.264, 8.004], [1.465, 8.93, 7.644], [10.262, 3.074, 11.557], [3.69, 7.77, 11.686], [2.218, 7.992, 5.319], [0.301, 0.467, 12.5], [7.154, 10.45, 12.705], [8.254, 5.712, 6.283], [1.382, 0.318, 10.022], [6.946, 0.243, 7.22], [0.12, 10.43, 10.982], [10.019, 9.058, 24.346], [3.015, 2.56, 22.777], [8.264, 4.964, 24.773], [8.268, 1.15, 23.258], [10.013, 2.562, 22.774], [4.766, 1.15, 23.261], [1.26, 5.32, 18.414], [8.2, 1.42, 21.13], [3.016, 7.808, 22.761], [1.267, 10.202, 24.778], [8.612, 10.449, 17.419], [8.27, 10.206, 24.779], [10.017, 5.281, 22.958], [6.518, 9.059, 24.35], [6.516, 10.535, 22.968], [1.269, 6.396, 23.241], [4.609, 8.232, 18.474], [8.202, 6.639, 21.172], [4.764, 10.206, 24.783], [8.388, 3.954, 20.62], [10.022, 7.808, 22.758], [3.018, 3.814, 24.359], [6.516, 3.817, 24.354], [8.265, 2.52, 24.73], [3.128, 2.799, 20.607], [10.015, 3.815, 24.356], [10.018, 10.535, 22.962], [1.212, 7.016, 21.161], [4.462, 10.408, 19.669], [8.539, 6.378, 17.487], [4.768, 2.518, 24.734], [6.354, 10.051, 18.834], [6.512, 7.762, 20.682], [1.267, 1.149, 23.256], [10.054, 2.879, 20.684], [1.273, 1.444, 21.11], [1.267, 7.76, 24.716], [8.361, 0.173, 19.508], [1.267, 4.958, 24.774], [9.836, 7.744, 20.626], [1.276, 3.894, 20.041], [10.228, 9.567, 19.779], [6.517, 5.282, 22.953], [8.27, 7.766, 24.712], [6.512, 2.561, 22.774], [3.019, 5.279, 22.96], [3.144, 7.595, 20.562], [8.268, 6.399, 23.239], [5.3, 7.38, 13.823], [4.768, 4.963, 24.775], [2.597, 9.452, 19.783], [3.017, 9.057, 24.349], [2.714, 6.352, 19.131], [9.507, 3.913, 15.529], [1.263, 2.515, 24.731], [4.849, 6.556, 21.12], [7.045, 2.113, 18.907], [5.566, 9.397, 16.246], [6.519, 7.812, 22.76], [1.531, 6.624, 16.642], [10.051, 6.56, 18.977], [2.492, 4.035, 17.348], [3.043, 1.445, 19.108], [10.024, 4.658, 17.302], [4.771, 7.765, 24.712], [4.826, 3.76, 20.396], [6.667, 3.018, 20.747], [3.017, 10.533, 22.965], [7.935, 2.792, 16.224], [4.761, 1.313, 21.086], [4.768, 6.398, 23.239], [1.201, 0.354, 19.241], [7.17, 4.723, 17.963], [6.017, 8.584, 17.685], [3.564, 3.172, 16.303], [4.008, 3.949, 14.765], [8.858, 6.836, 12.034], [2.944, 1.754, 15.999], [8.035, 9.15, 20.758], [9.86, 9.722, 16.564], [0.806, 10.236, 17.317], [7.266, 7.518, 18.74], [2.364, 3.258, 12.858], [0.647, 3.878, 12.895], [8.461, 5.662, 15.555], [9.983, 1.6, 19.168], [6.701, 7.373, 16.436], [10.282, 8.844, 11.061], [10.307, 2.352, 14.33], [9.86, 10.28, 14.893], [6.351, 8.329, 14.835], [9.026, 6.437, 13.798], [0.103, 7.179, 14.341], [1.063, 5.475, 12.035], [9.395, 4.638, 13.573], [9.52, 8.065, 16.748], [6.855, 3.152, 17.488], [1.458, 6.361, 15.02], [6.381, 9.913, 14.036]]}, "run_times": ["melt and quench of 2 cells with the learned potential PET-MAD, 64 runs (171 atoms): 2,806 to 5,474 s each on 4 vCPUs (AMD EPYC, Intel Xeon).", "r²SCAN relaxation, 127 runs (171 atoms): 115 to 875 s each on 16 vCPUs (AMD EPYC, Intel Xeon).", "HSE06 single point, 4 runs (171 atoms): 516 to 1,240 s each on 16 vCPUs (AMD EPYC, Intel Xeon)."]}